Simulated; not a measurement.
{"step": "CH3CHCH2* → CH2CHCH2* + H*", "covered_by": "Pt*, 20 in the cell, or 12.7 a nm²", "face": "PtSi(011)", "about": "Part of a network of reactions for the thermal atomic layer deposition of PtSi on itself. The slab was cut from the crystal at rev-vdW-DF2's lattice (a = 5.657, b = 3.626, c = 5.967 Å), and is 8.2 Å thick, with its lowest 50% of atoms held and Si outermost. In rev-vdW-DF2 it had the lowest surface energy of 37 endings of 9 low-index faces that aren't polar, each in its smallest cell, at chemical potentials midway between those of the film's equilibria with its two neighbouring solids. In rev-vdW-DF2's tests of this slab with Cl, CO and an adatom, a finer k-mesh than the energies' moved an energy of adsorption by up to 0.02 eV (1.4%), and more held layers by 0.11 eV (9.7%), where the percentages are of those energies' mean size.", "method": "Plane-wave PAW DFT in our DFT code. rev-vdW-DF2 made the structures and vibrations, from starts that learned potentials proposed, and r²SCAN+rVV10, optB88-vdW and RPBE are single points on those structures. optB88-vdW is close kin to rev-vdW-DF2, so their agreement shows little. RPBE has no dispersion, so it binds large fragments too weakly, to the slab and to each other. A star marks what is adsorbed. Energies are electronic, with no zero-point energy unless they say so. PET-MAD ran with D3 dispersion. The slab is Pt48Si48, with its lowest 48 atoms held, in a cell of 1.58 nm² by 27.5 Å, with a dipole correction. Its k-mesh is 2×2 shifted for structures and 2×2 shifted for energies, which are extrapolated from a Gaussian smearing of 0.2 eV. Each energy had a search for lower electronic states. rev-vdW-DF2's also tested for a magnet, and the other methods have spin only where it found one. In a bond or a structure the slab's atoms are marked (s) and the layer's (l), and z is from the slab's highest atom under the layer alone. Atoms count as bonded within 1.22 times the sum of their covalent radii plus 0.1 Å, and hollows of different stacking aren't told apart. Wavenumbers are with the slab held still, so by the reduced mass the stretch of a bond to one of its atoms is too low, by up to about half where that atom is much the lighter. The layer is held still too, so the stretch of a heavy atom's bond to one of its light atoms can be several times too low. The layer serves as the surface. Its atoms stay near their places in the lowest arrangement found in which all touch the slab, and none of the slab's moves by over about 1.8 Å. Each energy is taken against that layer alone. Whatever the equation names is added to the whole layer. Whether such a layer would form, or last at a process's temperature, isn't tested here. Each reactant and product is at its lowest found, in a cell of its own with the whole layer.", "the_layer_alone_in_rev-vdW-DF2": {"copies_by_their_bonds": {"Pt to 1 Pt and 2 Si": 8, "Pt to 2 Pt and 2 Si": 4, "Pt to 1 Pt and 1 Si": 4, "Pt to 3 Pt and 2 Si": 4}, "contacts_of_bonding_length_between_copies": {"Pt–Pt": 40}, "it_rebuilds_the_face": "It moves atoms of the slab by up to about 1.8 Å."}, "search": "The learned potential PET-MAD began 18 scans and 40 guesses with the bonds half made, and refined the lowest. DFT tried 3 of its lowest paths, and a lower one may exist. Moves between sites are taken to be faster than the step.", "known_errors": ["Against 15 barriers of small molecules on Ru, Rh, Ir and NiAl, derived from measurements (three are those of functionals that match molecular beams, one of them RPBE), the mean absolute error was 0.41 eV (46% of the mean size) in rev-vdW-DF2, 0.50 (55%) in r²SCAN+rVV10, 0.35 (39%) in optB88-vdW and 0.16 (18%) in RPBE. On average rev-vdW-DF2 put the 7 from the gas 0.56 eV (77%) too low, the 5 splittings on the surface 0.29 eV (31%) too low and the 3 recombinations 0.28 eV (22%) too high. In rev-vdW-DF2, 29 differences between them of over 0.2 eV (0.87 on average) were 58% off, and 86% had the right sign. So rev-vdW-DF2 missed our pass mark (0.2 eV and 25%, with differences under 50% off and 85% right in sign). RPBE met it. Trends between faces are barely tested. No measured case had a halogen, a precursor or a large ligand, or was on Mo or a silicide.", "That check is of clean faces. Among spectators only two values were checked, water's binding among O on Ru and CO's barrier to burning among O on Rh (with 0.44 of a layer, against the measured 0.5), and the mean absolute error was 0.18 eV (20% of the mean size) in rev-vdW-DF2, 0.33 (37%) in r²SCAN+rVV10, 0.18 (21%) in optB88-vdW and 0.27 (30%) in RPBE. These are too few for a pass.", "A lower arrangement may exist. A fragment that is no step's reactant has seldom had such a start.", "Of 161 random states and tops on covered faces, a search twice as long from another seed found one lower by over 0.1 eV for 29 (18%), by 1.12 eV at most, and only a higher one for 25. It found one for 1 of the 2 that had none.", "In 14 random cases with no spin in the narrower cells, VASP's r²SCAN+rVV10 gave the saddles' heights over their two ends within 0.008 eV of this program's on average (1.0% of their mean size), and 0.04 eV at worst."], "outcome": "The top is a saddle that was converged on DFT's forces, with a negative curvature along its mode. DFT relaxations from its two sides gave the structures before and after it. Those could stop at 0.05 eV/Å, so either may be a shelf and no true minimum.", "top_above_the_reactants_eV": {"covered": {"rev-vdW-DF2": 0.71, "r²SCAN+rVV10": 0.72, "optB88-vdW": 0.8, "RPBE": 0.79, "range": "0.09 eV, 12% of their mean size (0.09 eV without RPBE)"}}, "top_above_the_free_molecule_eV": {"covered": {"rev-vdW-DF2": -0.62, "r²SCAN+rVV10": -0.86, "optB88-vdW": -0.46, "RPBE": 0.38, "range": "1.24 eV, 214% of their mean size (0.40 eV without RPBE)", "signs": "differ, but only by RPBE's"}}, "top_above_the_products_eV": {"covered": {"rev-vdW-DF2": 1.01, "r²SCAN+rVV10": 1.13, "optB88-vdW": 0.96, "RPBE": 0.85, "range": "0.28 eV, 28% of their mean size (0.17 eV without RPBE)"}}, "reaction_energy_eV": {"covered": {"rev-vdW-DF2": -0.29, "r²SCAN+rVV10": -0.41, "optB88-vdW": -0.17, "RPBE": -0.06, "range": "0.35 eV, 151% of their mean size (0.24 eV without RPBE)", "signs": "agree"}, "clean": {"rev-vdW-DF2": -0.04, "r²SCAN+rVV10": -0.19, "optB88-vdW": 0.03, "RPBE": 0.14}}, "rates": {"about": "By transition-state theory, at kT/h over the highest in free energy of the top and the two sides, with no tunnelling, diffusion or count of equivalent paths. Where two fragments meet, a constant is per site, and is to be multiplied by both coverages. The adsorbate's atoms vibrate harmonically on a rigid slab, with imaginary modes and those under 50 cm⁻¹ raised to that, which understates the entropy of what is loosely bound. They leave out the layer's own vibrations and the entropy of its arrangements.", "°C": [200, 300, 400], "forward": {"rev-vdW-DF2_zero_point_change_to_the_top_eV": -0.15, "rev-vdW-DF2_prefactor_over_the_top_at_300_°C_per_s": "3.3e+12", "log10_rate_constant_per_s": {"rev-vdW-DF2": [6.5, 7.6, 8.4], "r²SCAN+rVV10": [6.5, 7.6, 8.3], "optB88-vdW": [5.6, 6.8, 7.7], "RPBE": [5.7, 6.9, 7.8], "range": [0.9, 0.8, 0.7], "range_without_RPBE": [0.9, 0.8, 0.7]}}, "backward": {"rev-vdW-DF2_zero_point_change_to_the_top_eV": -0.03, "rev-vdW-DF2_prefactor_over_the_top_at_300_°C_per_s": "2.1e+13", "log10_rate_constant_per_s": {"rev-vdW-DF2": [2.8, 4.7, 6.1], "r²SCAN+rVV10": [1.6, 3.7, 5.1], "optB88-vdW": [3.3, 5.1, 6.4], "RPBE": [4.5, 6.1, 7.2], "range": [2.9, 2.4, 2.1], "range_without_RPBE": [1.7, 1.4, 1.3]}}, "from_the_gas": {"about": "Of an ideal gas that is trapped at every collision, and then either leaves or takes this step, on 15 sites a nm².", "collisions_per_site_and_s_at_10_Pa": [12000.0, 11000.0, 10000.0], "log10_chance_per_collision": {"rev-vdW-DF2": [0.0, 0.0, -0.1], "r²SCAN+rVV10": [0.0, 0.0, 0.0], "optB88-vdW": [0.0, -0.3, -0.7], "RPBE": [-8.0, -7.3, -6.9], "range": [8.0, 7.3, 6.9], "range_without_RPBE": [0.0, 0.3, 0.7]}}}, "in_rev-vdW-DF2": {"apart": {"CH3CHCH2*": "C to 1 Pt (×2)", "CH2CHCH2*": "C to 1 Pt (×3)", "H*": "H to 2 Pt"}, "along_the_path": {"before": {"eV_against_the_top_on_the_structures_mesh": -0.73, "parting_C6–H8_Å": 1.1, "bonded": "C to 1 Pt (×2)"}, "top": {"eV_against_the_top_on_the_structures_mesh": 0.0, "parting_C6–H8_Å": 1.56, "bonded": "C to 1 Pt (×3); H to 1 Pt"}, "after": {"eV_against_the_top_on_the_structures_mesh": -0.96, "parting_C6–H8_Å": 4.39, "bonded": "C to 1 Pt (×3); H to 2 Pt"}}, "at_the_top": {"bonds_to_the_slab_Å": {"C1–Pt(l)": [2.11], "C4–Pt(l)": [2.2], "C6–Pt(l)": [2.33], "H8–Pt(l)": [1.83]}, "own_bonds_Å": {"C1–H2": 1.1, "C1–H3": 1.1, "C1–C4": 1.47, "C4–H5": 1.1, "C4–C6": 1.45, "C6–H7": 1.09, "C6–H9": 1.09}, "bader_charge_e": 0.11, "bader_charges_e": {"C1": -0.05, "H2": 0.04, "H3": 0.04, "C4": -0.06, "H5": 0.06, "C6": -0.1, "H7": 0.07, "H8": 0.03, "H9": 0.07}, "work_function_eV": {"the_layer_alone": 5.52, "with_it": 4.83}, "wavenumbers_cm-1": "969i 78 100 151 323 390 424 459 540 718 860 882 942 983 1025 1027 1161 1183 1320 1352 1413 1424 2968 3019 3027 3046 3110", "structure_Å": "C1 0.00 0.00 2.72; H2 0.98 -0.09 3.22; H3 -0.63 -0.88 2.90; C4 -0.67 1.28 2.99; H5 -0.04 2.08 3.40; C6 -2.10 1.41 3.18; H7 -2.44 2.16 3.90; H8 -2.93 2.11 2.07; H9 -2.69 0.49 3.16; Pt(l) 0.51 -0.01 0.68; Pt(l) -1.37 2.19 1.12"}}, "notes": ["On the clean face's lowest proposed path DFT found no saddle, as it only falls towards the products, so there is no top to compare."], "doubts": ["Some of these results are doubtful; see the notes after them."], "notes_on_the_results": {"doubts": ["CH3CHCH2* moves distant atoms of the slab or the layer by up to 1.01 Å, so its energy may include a change of the face itself.", "CH2CHCH2* moves distant atoms of the slab or the layer by up to 1.11 Å, so its energy may include a change of the face itself.", "H* moves distant atoms of the slab or the layer by up to 1.0 Å, so its energy may include a change of the face itself.", "The top moves distant atoms of the slab or the layer by up to 0.97 Å, so its energy may include a change of the face itself.", "The top is taken against the reactant's rearranged layer too.", "The layer itself may not last. In rev-vdW-DF2 a structure of it in which one of the slab's atoms left its site lay 0.66 eV lower, and was set aside."]}, "run_times": ["a search for a fragment's layers with the learned potential PET-MAD (128 atoms): 9,086 s on 16 vCPUs (AMD EPYC).", "anneals by molecular dynamics, and relaxations with a learned potential, and not DFT (116 atoms): 107 s on one shared H100.", "relaxations with a learned potential, and not DFT (116 atoms): 4 s on one shared H100.", "rev-vdW-DF2 relaxation of a slab in our DFT code, 4 runs (116 atoms): 248 to 370 s each on 16 vCPUs (AMD EPYC, Intel Xeon).", "rev-vdW-DF2 single point on a slab in our DFT code, with a search for lower electronic states, 6 runs (116 to 125 atoms): 56 to 553 s each on 16 vCPUs (AMD EPYC, Intel Xeon).", "a search for a fragment's poses with the learned potential PET-MAD (125 atoms): 1,535 s on 16 vCPUs (Intel Xeon).", "a search for a step's saddles with the learned potential PET-MAD (125 atoms): 2,081 s on 16 vCPUs (AMD EPYC).", "rev-vdW-DF2 search for a saddle and its ends in our DFT code, with the learned potential PET-MAD choosing the steps (125 atoms): 4,424 s on 16 vCPUs (Intel Xeon).", "r²SCAN+rVV10 single point on a slab in our DFT code, with a search for lower electronic states, 3 runs (116 to 125 atoms): 204 to 321 s each on 16 vCPUs (AMD EPYC, Intel Xeon).", "optB88-vdW single point on a slab in our DFT code, with a search for lower electronic states, 3 runs (116 to 125 atoms): 54 to 97 s each on 16 vCPUs (AMD EPYC, Intel Xeon).", "RPBE single point on a slab in our DFT code, with a search for lower electronic states, 3 runs (116 to 125 atoms): 47 to 82 s each on 16 vCPUs (AMD EPYC, Intel Xeon).", "rev-vdW-DF2 force constants of an adsorbate by finite differences in our DFT code, 2 runs (125 atoms): 828 to 1,430 s each on 16 vCPUs (AMD EPYC, Intel Xeon)."]}